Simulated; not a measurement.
{"formula": "YPt2Ga", "space_group": "P6_3/mmc", "property": "optical response and colour of a metal", "method": {"name": "r²SCAN", "program": "dft", "known_error": "In our tests on 21 metals, its reflectance near 633 nm missed the measured one by 4 percentage points in the median, but by 19 to 28 in copper, TiN and AuAl₂, and in an earlier test by 38 in VN."}, "notes": ["The spectrum is that of independent particles, without local fields or spin–orbit coupling. The free electrons' damping isn't calculated, but taken as 0.1 eV. The transitions between bands are smeared by 0.1 eV, and their lifetimes, which would smooth peaks and dips, are left out.", "A reflectance is a flat surface's at normal incidence, and the colour is that of its mirror reflection in daylight. They and ε are means over polarisations. The film is free-standing and has that mean ε, and the sunlight is AM1.5G. The sphere is far smaller than the wavelength, and a value for a range is a mean over photon energy. The dip is the lowest clear local minimum from 390 to 750 nm, and its place is only rough.", "The lowest plasmon is taken as the first energy at which ε₁ rises through zero with an ε₂ under 2, or under 5 if that zero is sharp. The strongest peak of energy loss can lie far higher. Over 8 eV ε₁ often grazes zero, so the plasmon can be many eV wide, and another zero could have counted. Its energy hasn't been tested against measurement."], "structure": {"cell": {"a": 4.347, "c": 9.117}, "sites": [["Y", "2c", "1/3", "2/3", 0.25], ["Pt", "4f", "1/3", "2/3", 0.5827], ["Ga", "2a", 0, 0, 0]], "relaxed_in": "r²SCAN", "starting_structure": "a calculated one from the Alexandria database"}, "values": {"unscreened_plasma_energy_of_free_electrons_eV": 4.99, "least_unscreened_plasma_energy_over_polarisations_eV": 4.19, "polarisation_of_plasmon_and_onset": "across c", "lowest_plasmon_eV": 13.67, "interband_onset_eV": null, "reflectance_percent": {"450 nm": 46, "550 nm": 47, "633 nm": 55, "650 nm": 56}, "permittivity_at_633_nm": {"ε1": -4.7, "ε2": 12}, "dip_in_reflectance": {"wavelength_nm": 410, "reflectance_percent": 38}, "interband_ε2": {"0.5 eV": 84, "0.75 eV": 49, "1 eV": 32, "1.25 eV": 23, "1.5 eV": 19, "2 eV": 11, "3 eV": 8.6, "5 eV": 8.0}, "plasmonic_quality_−ε1/ε2_at_633_nm": 0.4, "colour_CIELAB": {"L*": 76, "a*": 4, "b*": 4, "C*": 5}, "sunlight_absorbed_by_an_opaque_piece_percent": 39, "daylight_through_a_10_nm_film_percent": 36, "width_of_hyperbolic_range_eV": 0.0, "absorption_of_a_small_sphere_in_water_um2_per_um3": {"400 to 700 nm": 22, "700 to 1350 nm": 5.2}, "mean_interband_ε2_from_800_to_2500_nm": 38}, "ground_state": {"method": "r²SCAN", "program": "dft", "energy_above_hull_meV_per_atom": 19, "magnetic_order": "none"}, "notes_on_the_results": {"notes": ["The free electrons' plasma energy is 4.99 eV (5.3 across c and 4.2 along c). The plasmon is given for light polarised across c, where the crystal conducts best. That polarisation's ε₁ first rises through zero at 3.02 eV, but with an ε₂ of 8.8 that is too damped to count as a plasmon. The lowest zero that is sharp, or has little loss, is the plasmon at 13.67 eV.", "Up to 8 eV, the mean ε₂ of the transitions between bands has a local peak of 9.1 at 5.5 eV. For light polarised across c, the ε₂ of the transitions between bands is already over 1 at 0.3 eV, the lowest energy that is looked at, so no onset is given. A clear window, in which it stays under 1 just above the plasmon, is looked for only where the plasmon lies under 5 eV.", "At 633 nm, by axis, ε is −6.7 + 12i across c and −0.78 + 12i along c. Depending on the polarisation, it reflects 59% across c and 46% along c, a contrast of 13 points.", "Between 0.5 and 5 eV, a small sphere of it in water absorbs with its most prominent peak at 3.75 eV, where its cross-section for each volume is 47 μm² per μm³ and ε is −0.94 + 6.4i for the polarisation that absorbs most. The sphere's plasmon needs ε₁ near −3.5 and a small ε₂.", "From 7.01 eV to 7.57 eV, ε₁ is negative for one polarisation and positive for another, and that is the widest of several such stretches. But to count as hyperbolic it has to be larger in size than ε₂ in both, and no such range is 0.05 eV wide. Within that stretch it comes nearest at 7.12 eV, where ε is −1.3 + 5.4i across c and 0.52 + 5.1i along c."]}, "run_times": {"this_property": ["r²SCAN single point with independent-particle optics (8 atoms, 500 k-points, 136 bands, k·p interpolation between the k-points): 79 s on 4 vCPUs (AMD EPYC)."]}}